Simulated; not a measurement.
{"formula": "Cs2LiCrI6", "space_group": "P-3m1", "property": "magnetic ground state among collinear orders", "method": {"name": "r²SCAN+U+rVV10 (U = 1 eV on Cr)", "program": "dft", "known_error": "On oxides and halides with a U in our tests, it told rightly whether a magnet has a net moment or is an antiferromagnet in 158 of 184, missed measured ordered moments by 0.3 μB on average, and gave an order to 10 of 11 that really have none. Its competing phases and elements may have used any of our builds. Put on one zero, their energies agreed within 0.13 meV per atom in nine of ten, but about one magnetic run in fifty ended in another state."}, "notes": ["The moments are spins alone, and a site's is that within a sphere whose radius is about 0.4 of its atom's shortest bond.", "The values with spin–orbit coupling rest on a further run, with no atom moved and the spins started along c. All the others leave it out.", "In our tests on five chlorides and bromides, the gap in r²SCAN with a U was up to 1.5 eV too narrow."], "caution": "Some of these results are doubtful; see the notes after them.", "structure": {"cell": {"a": 8.036, "c": 6.849}, "sites": [["Cs", "2d", "1/3", "2/3", 0.2556], ["Li", "1a", 0, 0, 0], ["Cr", "1b", 0, 0, 0.5], ["I", "6i", 0.1626, 0.8374, 0.7326]], "relaxed_in": "r²SCAN+U+rVV10 (U = 1 eV on Cr)", "starting_structure": "a calculated one, made by putting other elements into a structure from the Materials Project or the Crystallography Open Database and relaxing it with the learned potential PET-OMat"}, "values": {"magnetic_order": "antiferromagnetic", "kind_of_order_is_decided_in_this_method": true, "net_moment_μB_per_formula_unit": 0.0, "site_moments_μB": {"Cr": [3.2, -3.2], "I": [0.05, -0.05]}, "with_spin_orbit": {"sizes_of_spin_moments_μB": {"Cr": 3.22}}, "without_it_on_the_same_k_points": {"sizes_of_spin_moments_μB": {"Cr": 3.2}}, "list_of_orders": [{"order": "the ground state's order (spins opposed in all of the Cr–Cr pairs at 6.85 Å and 2/3 at 8.04 Å)", "energy_meV_per_magnetic_atom": -4.7}, {"order": "spins opposed in none of the Cr–Cr pairs at 6.85 Å and 2/3 at 8.04 Å", "energy_meV_per_magnetic_atom": -4.7}, {"order": "parallel spins", "energy_meV_per_magnetic_atom": 0}, {"order": "spins opposed in all of the Cr–Cr pairs at 6.85 Å and none at 8.04 Å", "energy_meV_per_magnetic_atom": 0.2}]}, "ground_state": {"method": "r²SCAN+U+rVV10", "program": "dft", "energy_above_hull_meV_per_atom": 0}, "notes_on_the_results": {"notes": ["By their coarse meshes of k-points, the list's energies can be several meV off.", "Spins are opposed in all of the Cr–Cr pairs at 6.85 Å and in 2/3 at 8.04 Å. The spins form alternating (011) layers, 4.9 Å apart. With its spins parallel, the net moment is 3.00 μB per formula unit, which counts the spin outside the spheres too.", "This is the lowest state found from four collinear starts. The list's distances and energies, per Cr, are from rougher runs with fewer k-points, on the structure relaxed from parallel spins. With the full k-points, and relaxed only where that promised a gain, this state lies 4.6 meV per Cr below parallel spins. Relaxing this order promised next to no gain, so its structure is the one to which the parallel start relaxed."]}}